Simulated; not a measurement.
{"formula": "KMgCl3", "space_group": "Pnma", "property": "electric field gradients and quadrupole couplings", "method": {"name": "r²SCAN", "program": "dft", "known_error": "In our tests on 74 crystals, 83 quadrupole couplings of various elements lay typically 10% from the measured ones, and within 25% four times in five, though small ones can be far off."}, "notes": ["The gradients are for atoms at rest. Vzz is the tensor's principal value of largest size. A coupling is the size of eQVzz/h, for the isotope's tabulated quadrupole moment Q (Stone, IAEA, INDC(NDS)-0833, 2021). A site's number counts its element's sites in the structure's order.", "The remaining notes are on the crystal's structure and ground state.", "The gap of a halide in r²SCAN is typically 25 to 35% too narrow, by our tests."], "values": {"sites": {"K": {"Vzz_1e21_V_per_m2": 0.72, "asymmetry": 0.74, "isotope": "39K", "quadrupole_coupling_size_MHz": 1.04, "highest_NQR_line_MHz": 0.568}, "Mg": {"Vzz_1e21_V_per_m2": 0.038, "asymmetry": 0.5, "isotope": "25Mg", "quadrupole_coupling_size_MHz": 0.184, "highest_NQR_line_MHz": 0.053}, "Cl1": {"Vzz_1e21_V_per_m2": 8.16, "asymmetry": 0.09, "Vzz_axis": "along b (towards a neighbouring Mg)", "isotope": "35Cl", "quadrupole_coupling_size_MHz": 16.1, "highest_NQR_line_MHz": 8.07}, "Cl2": {"Vzz_1e21_V_per_m2": 8.01, "asymmetry": 0.04, "Vzz_axis": "towards a neighbouring Mg", "isotope": "35Cl", "quadrupole_coupling_size_MHz": 15.8, "highest_NQR_line_MHz": 7.92}}}, "structure": {"cell": {"a": 7.016, "b": 9.9, "c": 6.936}, "sites": [["K", "4c", 0.0436, 0.25, 0.4894], ["Mg", "4a", 0, 0, 0], ["Cl", "4c", 0.4944, 0.25, 0.5588], ["Cl", "8d", 0.2114, 0.5299, 0.7109]], "relaxed_in": "r²SCAN", "starting_structure": "a calculated one from the Materials Project"}, "ground_state": {"method": "r²SCAN", "program": "dft", "energy_above_hull_meV_per_atom": 9, "magnetic_order": "none"}, "notes_on_the_results": {"notes": ["By Löwdin's projections, Cl1's p orbital along the axis of Vzz holds 1.87 electrons, and the two across it 1.96 each on average; Cl2's p orbital along the axis of Vzz holds 1.87 electrons, and the two across it 1.96 each on average. These counts move charge from anions to cations, so they compare only between sites with like neighbours, and to about 0.03 electron. In our tests an imbalance of under 0.2 electron followed the gradient poorly.", "The remaining notes are on the crystal's structure and ground state.", "The crystal lies 9 meV per atom above another structure of this formula, one from Alexandria in space group Pnma too but with its atoms arranged differently."]}, "run_times": {"this_property": ["r²SCAN single point with electric field gradients (20 atoms, 90 k-points): 21 s on 4 vCPUs (AMD EPYC).", "r²SCAN single point (20 atoms, 90 k-points): 28 s on 4 vCPUs (AMD EPYC).", "Together these used 3.3 vCPU-minutes."]}}